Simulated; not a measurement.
{"formula": "Hf3Pd2Zn7", "space_group": "R-3m", "property": "Bader charges", "method": {"name": "r²SCAN, with Bader's analysis of the density", "program": "our DFT code", "known_error": "In our tests on over 100 crystals, our DFT code's and VASP's mean charges of an element differed by 0.01 e in the median, and by about 0.3 e at most, in perchlorates, where our DFT code's match a calculation with all the electrons."}, "notes": ["Sites are numbered by element in the order of the structure's list, and are given only where an element's atoms differ by 0.05 e or more.", "A Bader charge is not an oxidation state: in a salt it's usually smaller, and in an alloy it also counts how the atoms share the space.", "Our own script averages the atoms' charges, and gives any maximum of the density on a bond between two like atoms of a non-metal or metalloid to those atoms.", "Electrons between the atoms, as in an electride, count as an atom's unless the density has a maximum there.", "The values leave out spin–orbit coupling.", "The remaining notes are on the crystal's structure and ground state.", "r²SCAN can give a metal moments that are too large, or that the real one lacks, and can choose the wrong order."], "structure": {"cell": {"a": 5.115, "c": 25.202}, "sites": [["Hf", "3a", 0, 0, 0], ["Hf", "6c", 0, 0, 0.1448], ["Pd", "6c", 0, 0, 0.3344], ["Zn", "3b", 0, 0, 0.5], ["Zn", "18h", 0.1641, 0.8359, 0.2489]], "relaxed_in": "r²SCAN", "starting_structure": "a calculated one from the Alexandria database"}, "values": {"mean_charges_e": {"Hf": 1.29, "Pd": -0.9, "Zn": -0.3}, "charges_of_unlike_sites_e": {"Hf1": 1.65, "Hf2": 1.11, "Zn1": -0.52, "Zn2": -0.26}, "mean_basin_volumes_Å3": {"Hf": 16.7, "Pd": 18.5, "Zn": 14.7}}, "ground_state": {"method": "r²SCAN", "program": "our DFT code", "energy_above_hull_meV_per_atom": 52, "magnetic_order": "ferromagnetic"}, "run_times": {"this_property": ["Our DFT code, r²SCAN single point with Bader charges (12 atoms, 512 k-points, spin-polarised): 55 s on 16 vCPUs (Intel Xeon)."]}}